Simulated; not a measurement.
{"formula": "Ca3Co2Ga3", "space_group": "C2/m", "property": "electric field gradients and quadrupole couplings", "method": {"name": "r²SCAN", "program": "dft", "known_error": "In our tests on 74 crystals, none a known magnet or with a U, 83 quadrupole couplings lay typically 10% from the measured ones, but small ones can be far off, and in four salts with nearly degenerate d orbitals Fe's Mössbauer splittings were mostly 1.6 to 3 times too large."}, "notes": ["The gradients are for atoms at rest. Vzz is the tensor's principal value of largest size. A coupling is the size of eQVzz/h, for the isotope's tabulated quadrupole moment Q (Stone, IAEA, INDC(NDS)-0833, 2021). A site's number counts its element's sites in the structure's order.", "The gradients are those of the magnetic state, whose order, uneven filling of the orbitals or slight distortion can give a site a gradient or an asymmetry that the structure's symmetry forbids. Where it makes a site's atoms differ, the largest is given. An NQR line leaves out the hyperfine field of that order, which would split it.", "The remaining notes are on the crystal's structure and ground state.", "r²SCAN puts the magnetic metals Cr, Fe and Co too low in energy beside many of their compounds, so one that has been made can seem unstable, most of all where that element is among its competing phases.", "r²SCAN can give a metal moments that are too large, or that the real one lacks, and can choose the wrong order."], "caution": "Some of these results are doubtful; see the notes after them.", "values": {"sites": {"Ca1": {"Vzz_1e21_V_per_m2": 1.34, "asymmetry": 0.03, "isotope": "43Ca", "quadrupole_coupling_size_MHz": 1.32, "highest_NQR_line_MHz": 0.282}, "Ca2": {"Vzz_1e21_V_per_m2": -2.85, "asymmetry": 0.18, "isotope": "43Ca", "quadrupole_coupling_size_MHz": 2.81, "highest_NQR_line_MHz": 0.601}, "Co": {"Vzz_1e21_V_per_m2": -2.25, "asymmetry": 0.11, "isotope": "59Co", "quadrupole_coupling_size_MHz": 22.8, "highest_NQR_line_MHz": 4.89}, "Ga1": {"Vzz_1e21_V_per_m2": -1.54, "asymmetry": 0.64, "Vzz_axis": "along b", "isotope": "69Ga", "quadrupole_coupling_size_MHz": 6.37, "highest_NQR_line_MHz": 3.39}, "Ga2": {"Vzz_1e21_V_per_m2": 8.57, "asymmetry": 0.34, "Vzz_axis": "at 84° to its shortest bond (to Co)", "isotope": "69Ga", "quadrupole_coupling_size_MHz": 35.4, "highest_NQR_line_MHz": 18.1}}}, "structure": {"cell": {"a": 16.83, "b": 3.944, "c": 5.174, "beta": 97.92}, "sites": [["Ca", "2a", 0, 0, 0], ["Ca", "4i", 0.1552, 0, 0.5567], ["Co", "4i", 0.2227, 0, 0.0604], ["Ga", "2d", 0, 0.5, 0.5], ["Ga", "4i", 0.3588, 0, 0.9372]], "relaxed_in": "r²SCAN", "starting_structure": "a calculated one from the Alexandria database"}, "ground_state": {"method": "r²SCAN", "program": "dft", "energy_above_hull_meV_per_atom": 131, "magnetic_order": "antiferromagnetic"}, "notes_on_the_results": {"notes": ["By Löwdin's projections, Ga1's p orbital along the axis of Vzz holds 0.81 electrons, and the two across it 0.72 each on average; Ga2's p orbital along the axis of Vzz holds 0.81 electrons, and the two across it 0.88 each on average. These counts move charge from anions to cations, so they compare only between sites with like neighbours, and to about 0.03 electron. In our tests an imbalance of under 0.2 electron followed the gradient poorly.", "At Ca1, Ca2 and Co, a coarser mesh of k-points may change the gradient by up to a quarter, or by 0.04 × 10²¹ V/m² where it is small."]}, "run_times": {"this_property": ["r²SCAN single point with electric field gradients, 2 runs (16 atoms, spin-polarised): 77 s (320 k-points) and 1.8 min (540 k-points) on 16 vCPUs (AMD EPYC).", "r²SCAN single point (16 atoms, 320 k-points, spin-polarised): 2.0 min on 16 vCPUs (AMD EPYC).", "Together these used 80 vCPU-minutes."]}}